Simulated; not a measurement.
{"formula": "Au2RuCl6", "space_group": "C2/c", "property": "orbital make-up of the electronic states", "method": {"name": "r²SCAN+rVV10, with Löwdin's projections of the states", "program": "our DFT code", "known_error": "In our tests on 61 crystals, our DFT code and VASP agreed within 0.05 eV on a centre and 1 point on a share nine times in ten, but another choice of orbitals often changes a share by 10 to 60% of itself, and typically moves a centre by 0.1 eV, or by 0.3 for an early metal's d and 0.7 for a metal's p."}, "notes": ["Our DFT code projects the states on free atoms' orbitals, made orthogonal by Löwdin's method, and our own script averages over energy, so counts and shares are approximate.", "A shell's centre is the mean energy of the middle 80% of its filled states, over all its element's atoms, and its marks are the means around their 10% and 90% points. Its count includes its share of the bonds, so a formally empty shell has one too.", "Energies are from the Fermi level, and states are counted down to −12 eV, or −17 for Cl 3p. A shell may have gaps between its marks, so its centre is a mean and needn't be a level. Weight in a distant band can pull a mark far out, and the centre too.", "Densities of states are of both spins, and are converged to about 5%, except beside narrow peaks and in dips. Those at the Fermi level are averaged over about 0.1 eV, so beside a steep edge they take in its tail.", "The rest of the states lies in shells that aren't named, such as most elements' outer s, or in no orbital, as between the atoms. Most metals' empty p shells aren't projected on, so their neighbours' counts and shares take in part of that weight.", "These states are calculated without spin–orbit coupling, which would split Au 5d.", "The remaining notes are on the crystal's structure and ground state.", "Without a U, r²SCAN+rVV10 can turn an insulating oxide or halide with moments into a metal.", "The magnetic orders were compared without spin–orbit coupling, which is strong on Ru, and can change which is lowest.", "r²SCAN+rVV10 can give a metal moments that are too large, or that the real one lacks, and can choose the wrong order."], "caution": "The crystal's structure or ground state is in some doubt; see the notes after the results.", "values": {"filled_shells": {"Au 5d": {"electrons_per_atom": 9.6, "centre_eV": -2.84, "lower_mark_eV": -5.2, "upper_mark_eV": -1.3}, "Ru 4d": {"electrons_per_atom": 6.4, "centre_eV": -3.34, "lower_mark_eV": -5.7, "upper_mark_eV": -0.5}, "Cl 3p": {"electrons_per_atom": 5.3, "centre_eV": -3.47, "lower_mark_eV": -5.8, "upper_mark_eV": -1.3}}, "states_at_the_fermi_level_per_eV_per_atom": 0.3, "mean_states_per_eV_per_atom_in_ranges_from_the_fermi_level": {"−1.5 to 0 eV": 0.65, "−0.3 to 0 eV": 0.34, "0 to 0.3 eV": 0.36, "0 to 1.5 eV": 0.15}, "shares_at_the_fermi_level_percent": {"Ru 4d": 37, "Cl 3p": 36, "Au 5d": 22, "the rest": 5}, "states_at_the_fermi_level_per_eV_per_atom_of_its_element": {"Au 5d": 0.29, "Ru 4d": 1.0, "Cl 3p": 0.16}}, "structure": {"cell": {"a": 12.109, "b": 12.144, "c": 5.893, "beta": 89.89}, "sites": [["Au", "8f", 0.1232, 0.0018, 0.3234], ["Ru", "4e", 0, 0.4228, 0.25], ["Cl", "8f", 0.107, 0.4305, 0.5847], ["Cl", "8f", 0.1176, 0.2996, 0.0971], ["Cl", "8f", 0.1274, 0.1469, 0.5779]], "relaxed_in": "r²SCAN+rVV10", "starting_structure": "a calculated one from the Alexandria database"}, "ground_state": {"method": "r²SCAN+rVV10", "program": "our DFT code", "energy_above_hull_meV_per_atom": 45, "magnetic_order": "ferromagnetic", "kind_of_order_is_decided_in_this_method": false}, "notes_on_the_results": {"notes": ["Within 1.5 eV of the Fermi level the density of states, per eV and atom and averaged over about 0.1 eV, is highest (1.28) at −0.95 eV. Unaveraged, it is under 0.002, as in a gap or a very light band, from about +0.72 to +1.62 eV.", "The remaining notes are on the crystal's structure and ground state.", "The magnetic order is undecided, since the lowest states are too close to rank with confidence."]}, "run_times": {"this_property": ["Our DFT code, r²SCAN+rVV10 single point with density of states (18 atoms, 96 k-points, 704-point k-mesh for the density of states, spin-polarised): 3.6 min on 16 vCPUs (Intel Xeon)."]}}